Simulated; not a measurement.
{"formula": "CuGaTeSe", "space_group": "I2_12_12_1", "property": "dielectric response", "method": {"name": "r²SCAN perturbation theory for the field, and r²SCAN+rVV10 finite displacements for the vibrations, at 0 K", "program": "dft"}, "notes": ["In our tests on crystals that have gaps under 1.5 eV and no Pb or Bi, the electronic permittivity was up to 40% off.", "Our six compounds of Cu had electronic permittivities 15 to 38% too high.", "The indices and the reflectance, at normal incidence, hold well below the gap and above the vibrations, and the polarisability is by Clausius and Mossotti's relation. A single permittivity is a mean over directions, and the single index and the reflectance follow from the mean electronic permittivity. The principal indices are listed lowest first, and the birefringence is their spread.", "Tensors have x along a and y in the plane of a and b, and a Born tensor is that of the atom at its site's listed position, with a row for each direction of the field.", "The listed frequencies are harmonic, at Γ and transverse, with each degenerate set given once. Stability away from Γ wasn't calculated.", "The static permittivity is for a cell that keeps its shape, so it leaves out any part from a piezoelectric strain.", "The values leave out spin–orbit coupling.", "The remaining notes are on the crystal's structure and ground state.", "r²SCAN+rVV10 puts Cu's and Ag's filled d levels too high, so such a compound's gap is typically 0.6 to 1.1 eV too narrow, and can close.", "With spin–orbit coupling a gap in r²SCAN+rVV10 is usually too narrow, so it needn't be nearer the real one than the gap without."], "caution": "Some of these results are doubtful; see the notes after them.", "structure": {"cell": {"a": 5.789, "b": 5.816, "c": 11.484}, "sites": [["Cu", "4c", 0, 0.25, 0.1121], ["Ga", "4c", 0, 0.25, 0.6184], ["Te", "4a", 0.7656, 0, 0.25], ["Se", "4b", 0.25, 0.0001, 0]], "relaxed_in": "r²SCAN+rVV10", "starting_structure": "a calculated one from the Materials Project"}, "values": {"static_permittivity": 12.9, "electronic_permittivity": 10.7, "ionic_permittivity": 2.16, "refractive_index": 3.28, "principal_refractive_indices": [3.26, 3.278, 3.297], "birefringence": 0.037, "reflectance_below_the_gap": 0.284, "electronic_polarisability_Å3_per_formula_unit": 17.6, "static_permittivity_tensor": [[13.1, 0, 0], [0, 12.4, 0], [0, 0, 13.2]], "electronic_permittivity_tensor": [[10.9, 0, 0], [0, 10.6, 0], [0, 0, 10.7]], "born_charges_e": [{"site": "Cu", "mean": 0.82, "tensor": [[0.83, -0.27, 0], [0.04, 0.79, 0], [0, 0, 0.84]]}, {"site": "Ga", "mean": 2.62, "tensor": [[2.6, -0.33, 0], [0.23, 2.5, 0], [0, 0, 2.76]]}, {"site": "Te", "mean": -1.46, "tensor": [[-1.1, 0, 0], [0, -1.52, -0.75], [0, -0.52, -1.76]]}, {"site": "Se", "mean": -1.98, "tensor": [[-2.33, 0, -0.67], [0, -1.77, 0], [-0.72, 0, -1.84]]}], "infrared_active_frequencies_cm-1": [58, 61, 78, 81, 150, 153, 159, 171, 177, 187, 187, 216, 218, 221, 224, 225], "permittivity_that_each_adds": [0.01, 0.01, 0.08, 0.0, 0.01, 0.01, 0.0, 0.08, 0.05, 0.18, 0.17, 0.23, 0.1, 0.51, 0.43, 0.3], "other_optical_frequencies_cm-1": [86, 88, 156, 171, 227], "highest_polar_longitudinal_frequency_cm-1": 240}, "ground_state": {"method": "r²SCAN+rVV10", "program": "dft", "energy_above_hull_meV_per_atom": 24, "magnetic_order": "none"}, "notes_on_the_results": {"notes": ["The least direct gap is only 0.56 eV in r²SCAN, whose gaps are usually too narrow, so the electronic permittivity and the figures that follow from it may be too large. In our tests r²SCAN's ε∞ was 7% above measurement in GaAs, but 29% in Cu₂O, whose band edge has d states.", "Of the 2.16 that the ions add to the mean permittivity, 0.51 comes from the vibration at 221 cm⁻¹ (kinetic energy 44% Ga, 43% Se and 13% Te), 0.43 from that at 224 cm⁻¹ (68% Ga, 18% Te and 13% Se) and 0.30 from that at 225 cm⁻¹ (58% Ga and 41% Se). The lowest vibration that adds 0.1 or more is at 187 cm⁻¹ (60% Se and 38% Cu), and adds 0.18. The polar vibrations' mean frequency, weighted by what each adds and taken over inverse squares, is 209 cm⁻¹. That leaves out those under 150 cm⁻¹, which together add only 0.09.", "The lowest optical vibration's kinetic energy is 42% Cu, 27% Te, 19% Se and 12% Ga, and the highest one's 61% Ga, 25% Se and 13% Te."], "on_the_method": {"known_error": "In our tests against measurements, in r²SCAN, electronic permittivities over 5, in transition metals' compounds, were typically 16% too high (12 crystals), and static ones under 20 in those compounds were 13% off (10, mostly measured at room temperature)."}}, "run_times": {"this_property": ["r²SCAN+rVV10 finite-difference Γ-point phonons with their ground state (8 atoms, 200 k-points): 2.2 min on 16 vCPUs (AMD EPYC).", "r²SCAN DFPT permittivity and Born charges with their ground state (8 atoms, 200 k-points, further k-points of its own for the field's response): 2.3 min on 16 vCPUs (AMD EPYC).", "Together these used 71 vCPU-minutes."]}}